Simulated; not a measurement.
{"series": "elimination from an adsorbed fragment, as the reaction changes (crystal: 4H-SiC; face: (000-1) with bilayer steps; cover of the other sites: H; site: two neighbouring atoms of a step's edge)", "what_changes": "the reaction", "about": "These values are gathered from the members' own records, and the series may have further members that aren't given here. A pair of members is compared in the methods that have both. The methods disagree on it if two put it in opposite orders, each by more than any stated margin, and it's otherwise too close to tell if one is within that margin. Signs are counted likewise. A percentage is null where the mean size is within the margin. Agreement between methods doesn't show that they're right.", "quantities": [{"quantity": "the barrier from the lowest earlier minimum on the surface to the saddle, in eV", "methods_and_checks": ["Plane-wave PAW DFT on slabs in the DFT code, with no zero-point terms. A learned potential proposed the structures, r²SCAN+rVV10 converged them, and any other method is a single point on those. This sort of step hasn't been checked against measurements. Where 17 of our saddles' energies from the gas were set against experiments, mostly for small molecules on silicon and metals, r²SCAN+rVV10 was off by 0.38 eV on average (70% of their mean size), and too low in 16. On the same structures the error was 0.30 eV (55%) in rev-vdW-DF2, 0.28 eV (51%) in RPBE. RPBE has no dispersion term, so can put a state that dispersion binds, as it does a large adsorbed molecule, far too high. The methods' agreement is therefore also counted without it. A value “on a cluster” is a hybrid's on the slab, corrected to the named method on a cluster that is cut from it, and so isn't independent of that hybrid's."], "members": [{"member": "CH₃* + H* → CH₂* + H₂(g), at two neighbouring atoms of a step's edge (Si–CH₃ and Si–H)", "r²SCAN+rVV10": 3.96, "CCSD(T) on a cluster": 4.22, "HSE06-D3(BJ)": 4.02, "rev-vdW-DF2": 3.74, "RPBE": 3.78, "ωB97M-V": 4.17}, {"member": "SiH₂Cl* + H* → SiH₂* + HCl(g), at two neighbouring atoms of a step's edge (Si–SiH₂Cl and Si–H)", "r²SCAN+rVV10": 2.59, "CCSD(T) on a cluster": 2.96, "HSE06-D3(BJ)": 2.61, "rev-vdW-DF2": 2.42, "RPBE": 2.48, "ωB97M-V": 2.94}, {"member": "SiH₃* + H* → SiH₂* + H₂(g), at two neighbouring atoms of a step's edge (Si–SiH₃ and Si–H)", "r²SCAN+rVV10": 3.23, "HSE06-D3(BJ)": 3.18, "rev-vdW-DF2": 2.99, "RPBE": 2.99, "ωB97M-V on a cluster": 3.31}], "agreement": {"margin": 0.03, "all methods but CCSD(T) on a cluster and RPBE and ωB97M-V on a cluster": {"on_each_member's_sign": {"agree": 3, "disagree": 0}, "on_each_pair's_order": {"agree": 3, "disagree": 0}}, "all methods": {"on_each_member's_sign": {"agree": 3, "disagree": 0}, "on_each_pair's_order": {"agree": 3, "disagree": 0}}, "HSE06-D3(BJ) against r²SCAN+rVV10": {"on_each_member's_sign": {"agree": 3, "disagree": 0}, "on_each_pair's_order": {"agree": 3, "disagree": 0}, "mean_difference": 0.01, "mean_absolute_difference_as_percent_of_the_mean_size": 1.3, "mean_absolute_difference_in_changes_between_members_as_percent_of_their_mean_size": 8.0}, "rev-vdW-DF2 against r²SCAN+rVV10": {"on_each_member's_sign": {"agree": 3, "disagree": 0}, "on_each_pair's_order": {"agree": 3, "disagree": 0}, "mean_difference": -0.21, "mean_absolute_difference_as_percent_of_the_mean_size": 6.4, "mean_absolute_difference_in_changes_between_members_as_percent_of_their_mean_size": 5.1}, "ωB97M-V against r²SCAN+rVV10": {"on_each_member's_sign": {"agree": 2, "disagree": 0}, "on_each_pair's_order": {"agree": 1, "disagree": 0}, "mean_difference": 0.28, "mean_absolute_difference_as_percent_of_the_mean_size": 8.5, "mean_absolute_difference_in_changes_between_members_as_percent_of_their_mean_size": 10.2}, "RPBE against r²SCAN+rVV10": {"on_each_member's_sign": {"agree": 3, "disagree": 0}, "on_each_pair's_order": {"agree": 3, "disagree": 0}, "mean_difference": -0.177, "mean_absolute_difference_as_percent_of_the_mean_size": 5.4, "mean_absolute_difference_in_changes_between_members_as_percent_of_their_mean_size": 9.5}, "CCSD(T) on a cluster against r²SCAN+rVV10": {"on_each_member's_sign": {"agree": 2, "disagree": 0}, "on_each_pair's_order": {"agree": 1, "disagree": 0}, "mean_difference": 0.315, "mean_absolute_difference_as_percent_of_the_mean_size": 9.6, "mean_absolute_difference_in_changes_between_members_as_percent_of_their_mean_size": 8.0}}}, {"quantity": "the largest rise on the whole way from the reactants to the products, any desorption included, in eV", "methods_and_checks": ["Plane-wave PAW DFT on slabs in the DFT code, with no zero-point terms. A learned potential proposed the structures, r²SCAN+rVV10 converged them, and any other method is a single point on those. This sort of step hasn't been checked against measurements. Where 17 of our saddles' energies from the gas were set against experiments, mostly for small molecules on silicon and metals, r²SCAN+rVV10 was off by 0.38 eV on average (70% of their mean size), and too low in 16. On the same structures the error was 0.30 eV (55%) in rev-vdW-DF2, 0.28 eV (51%) in RPBE. RPBE has no dispersion term, so can put a state that dispersion binds, as it does a large adsorbed molecule, far too high. The methods' agreement is therefore also counted without it. A value “on a cluster” is a hybrid's on the slab, corrected to the named method on a cluster that is cut from it, and so isn't independent of that hybrid's."], "members": [{"member": "CH₃* + H* → CH₂* + H₂(g), at two neighbouring atoms of a step's edge (Si–CH₃ and Si–H)", "r²SCAN+rVV10": 3.96, "CCSD(T) on a cluster": 4.22, "HSE06-D3(BJ)": 4.02, "rev-vdW-DF2": 3.74, "RPBE": 3.78, "ωB97M-V": 4.17}, {"member": "SiH₂Cl* + H* → SiH₂* + HCl(g), at two neighbouring atoms of a step's edge (Si–SiH₂Cl and Si–H)", "r²SCAN+rVV10": 2.59, "CCSD(T) on a cluster": 2.96, "HSE06-D3(BJ)": 2.61, "rev-vdW-DF2": 2.42, "RPBE": 2.48, "ωB97M-V": 2.94}, {"member": "SiH₃* + H* → SiH₂* + H₂(g), at two neighbouring atoms of a step's edge (Si–SiH₃ and Si–H)", "r²SCAN+rVV10": 3.23, "HSE06-D3(BJ)": 3.18, "rev-vdW-DF2": 2.99, "RPBE": 2.99, "ωB97M-V on a cluster": 3.31}], "agreement": {"margin": 0.03, "all methods but CCSD(T) on a cluster and RPBE and ωB97M-V on a cluster": {"on_each_member's_sign": {"agree": 3, "disagree": 0}, "on_each_pair's_order": {"agree": 3, "disagree": 0}}, "all methods": {"on_each_member's_sign": {"agree": 3, "disagree": 0}, "on_each_pair's_order": {"agree": 3, "disagree": 0}}, "HSE06-D3(BJ) against r²SCAN+rVV10": {"on_each_member's_sign": {"agree": 3, "disagree": 0}, "on_each_pair's_order": {"agree": 3, "disagree": 0}, "mean_difference": 0.01, "mean_absolute_difference_as_percent_of_the_mean_size": 1.3, "mean_absolute_difference_in_changes_between_members_as_percent_of_their_mean_size": 8.0}, "rev-vdW-DF2 against r²SCAN+rVV10": {"on_each_member's_sign": {"agree": 3, "disagree": 0}, "on_each_pair's_order": {"agree": 3, "disagree": 0}, "mean_difference": -0.21, "mean_absolute_difference_as_percent_of_the_mean_size": 6.4, "mean_absolute_difference_in_changes_between_members_as_percent_of_their_mean_size": 5.1}, "ωB97M-V against r²SCAN+rVV10": {"on_each_member's_sign": {"agree": 2, "disagree": 0}, "on_each_pair's_order": {"agree": 1, "disagree": 0}, "mean_difference": 0.28, "mean_absolute_difference_as_percent_of_the_mean_size": 8.5, "mean_absolute_difference_in_changes_between_members_as_percent_of_their_mean_size": 10.2}, "RPBE against r²SCAN+rVV10": {"on_each_member's_sign": {"agree": 3, "disagree": 0}, "on_each_pair's_order": {"agree": 3, "disagree": 0}, "mean_difference": -0.177, "mean_absolute_difference_as_percent_of_the_mean_size": 5.4, "mean_absolute_difference_in_changes_between_members_as_percent_of_their_mean_size": 9.5}, "CCSD(T) on a cluster against r²SCAN+rVV10": {"on_each_member's_sign": {"agree": 2, "disagree": 0}, "on_each_pair's_order": {"agree": 1, "disagree": 0}, "mean_difference": 0.315, "mean_absolute_difference_as_percent_of_the_mean_size": 9.6, "mean_absolute_difference_in_changes_between_members_as_percent_of_their_mean_size": 8.0}}}, {"quantity": "the reaction energy, in eV", "methods_and_checks": ["Plane-wave PAW DFT on slabs in the DFT code, with no zero-point terms. A learned potential proposed the structures, r²SCAN+rVV10 converged them, and any other method is a single point on those. This sort of step hasn't been checked against measurements. Where 17 of our saddles' energies from the gas were set against experiments, mostly for small molecules on silicon and metals, r²SCAN+rVV10 was off by 0.38 eV on average (70% of their mean size), and too low in 16. On the same structures the error was 0.30 eV (55%) in rev-vdW-DF2, 0.28 eV (51%) in RPBE. RPBE has no dispersion term, so can put a state that dispersion binds, as it does a large adsorbed molecule, far too high. The methods' agreement is therefore also counted without it. A value “on a cluster” is a hybrid's on the slab, corrected to the named method on a cluster that is cut from it, and so isn't independent of that hybrid's."], "members": [{"member": "CH₃* + H* → CH₂* + H₂(g), at two neighbouring atoms of a step's edge (Si–CH₃ and Si–H)", "r²SCAN+rVV10": 2.76, "CCSD(T) on a cluster": 2.82, "HSE06-D3(BJ)": 2.82, "rev-vdW-DF2": 2.53, "RPBE": 2.32, "ωB97M-V": 2.85}, {"member": "SiH₂Cl* + H* → SiH₂* + HCl(g), at two neighbouring atoms of a step's edge (Si–SiH₂Cl and Si–H)", "r²SCAN+rVV10": 2.43, "CCSD(T) on a cluster": 2.48, "HSE06-D3(BJ)": 2.4, "rev-vdW-DF2": 2.26, "RPBE": 1.88, "ωB97M-V": 2.55}, {"member": "SiH₃* + H* → SiH₂* + H₂(g), at two neighbouring atoms of a step's edge (Si–SiH₃ and Si–H)", "r²SCAN+rVV10": 1.49, "HSE06-D3(BJ)": 1.51, "rev-vdW-DF2": 1.36, "RPBE": 1.15, "ωB97M-V on a cluster": 1.64}], "agreement": {"margin": 0.03, "all methods but CCSD(T) on a cluster and RPBE and ωB97M-V on a cluster": {"on_each_member's_sign": {"agree": 3, "disagree": 0}, "on_each_pair's_order": {"agree": 3, "disagree": 0}}, "all methods": {"on_each_member's_sign": {"agree": 3, "disagree": 0}, "on_each_pair's_order": {"agree": 3, "disagree": 0}}, "HSE06-D3(BJ) against r²SCAN+rVV10": {"on_each_member's_sign": {"agree": 3, "disagree": 0}, "on_each_pair's_order": {"agree": 3, "disagree": 0}, "mean_difference": 0.0167, "mean_absolute_difference_as_percent_of_the_mean_size": 1.6, "mean_absolute_difference_in_changes_between_members_as_percent_of_their_mean_size": 7.1}, "rev-vdW-DF2 against r²SCAN+rVV10": {"on_each_member's_sign": {"agree": 3, "disagree": 0}, "on_each_pair's_order": {"agree": 3, "disagree": 0}, "mean_difference": -0.177, "mean_absolute_difference_as_percent_of_the_mean_size": 7.9, "mean_absolute_difference_in_changes_between_members_as_percent_of_their_mean_size": 7.9}, "ωB97M-V against r²SCAN+rVV10": {"on_each_member's_sign": {"agree": 2, "disagree": 0}, "on_each_pair's_order": {"agree": 1, "disagree": 0}, "mean_difference": 0.105, "mean_absolute_difference_as_percent_of_the_mean_size": 4.0, "mean_absolute_difference_in_changes_between_members_as_percent_of_their_mean_size": 9.1}, "RPBE against r²SCAN+rVV10": {"on_each_member's_sign": {"agree": 3, "disagree": 0}, "on_each_pair's_order": {"agree": 3, "disagree": 0}, "mean_difference": -0.443, "mean_absolute_difference_as_percent_of_the_mean_size": 19.9, "mean_absolute_difference_in_changes_between_members_as_percent_of_their_mean_size": 16.5}, "CCSD(T) on a cluster against r²SCAN+rVV10": {"on_each_member's_sign": {"agree": 2, "disagree": 0}, "on_each_pair's_order": {"agree": 1, "disagree": 0}, "mean_difference": 0.055, "mean_absolute_difference_as_percent_of_the_mean_size": 2.1, "mean_absolute_difference_in_changes_between_members_as_percent_of_their_mean_size": 3.0}}}]}